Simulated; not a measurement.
{"title": "A matched pair for the selective deposition of HfO₂: Hf(OiPr)₄, with Hacac as the inhibitor, on W(110) and on SiO₂", "precursor": "Hf(OiPr)₄ [tetraisopropoxohafnium]", "inhibitor": "Hacac [acetylacetone (enol)]", "co-reactant": "H₂O [water]", "series": ["Selective deposition: each precursor, after Hacac [acetylacetone (enol)], on two surfaces. The first is bare W(110), and the second is amorphous SiO₂ with 4.1 OH per nm²", "Selective deposition: Hf(OiPr)₄ [tetraisopropoxohafnium], after each inhibitor, on two surfaces. The first is bare W(110), and the second is amorphous SiO₂ with 4.1 OH per nm²"], "method": "Plane-wave PAW DFT, on periodic slabs. Learned potentials quenched any glass and proposed the poses and paths, and r²SCAN+rVV10 refined the lowest, so it gives the structures, bond lengths and charges. The other functionals' energies are single points on those structures, with hybrids only where the slab has a gap. A lower pose or path may exist, and only a few sorts of first reaction were searched. On a layer those were up to three sorts at what is left of the surface, and one attack on the inhibitor.", "known_errors": "Such calculations failed our test of whether they predict a measured selectivity. A kinetic rule, which we fixed beforehand, turned their energies into a call of growth on one surface, on the other, or with no selectivity. It was right for 22 of 50 published cases (44%), where always saying “no selectivity” is right for 25. Of the 25 selective cases it got 6 and had 3 backwards, and it called 9 of the other 25 selective. Where all the functionals agreed it was right for 19 of 38. On 24 further cases it got 11, as does that same guess. This tests the slabs, the energies and that rule together, and says nothing of any one energy's accuracy. The simpler comparisons of rates that are given here weren't tested themselves, and neither they nor the methods' agreement should be read as a forecast of whether or where a film grows. Each surface is one small, ideal patch, which is taken to stay as it is. A rate is that of the most reactive site that was found, however scarce, so a face with few such sites can seem as reactive as one with many. Steps, grain boundaries, dirt, later reactions, the precursor's decomposition in the gas and the growth of nuclei are left out, so a ratio of first steps' rates isn't a film's selectivity. This method's transition states missed our check against measurements: r²SCAN+rVV10 put 18 of 19, mostly of small molecules on silicon and metals, lower against the gas than experiments do, and was off by 0.38 eV on average (76% of their mean size, or 3.7 decades in a rate at 250 °C), and rev-vdW-DF2 by 0.30 eV (59%). A second check judged r²SCAN+rVV10's mean errors by pass marks that we fixed beforehand. Its measurements are mostly of small molecules, and its desorptions mostly of weakly bound ones, near 200 K. The 55 free-energy barriers to desorption from metals were 22% off, mostly too high, which passes, but is no better than guessing one value for all (rev-vdW-DF2 was 30% off, mostly too low, and misses). Without Au and Ag r²SCAN+rVV10's error is 32%, which would miss. The 31 on bare oxides and graphite were 18% off, which passes (rev-vdW-DF2 was 29% off, and misses). The 20 prefactors of desorption were 1.5 decades off, mostly too high, which only just passes, but is no better than guessing one value for all. The 16 free-energy barriers to a first reaction on metals were 26% off, mostly too low, which misses (rev-vdW-DF2 was 26% off, mostly too low, and misses). The 14 free-energy barriers to a layer's decomposition on metals were 51% off, mostly too high, which misses, and is no better than guessing one value for all (rev-vdW-DF2 was 50% off, and misses). The worst was four times too high, in a perfect layer that left its fragments no free site, and 3 more layers gave no value. The 10 chances that a precursor reacts at a collision were 4.2 decades off, too high in 8, which misses, and is no better than guessing one value for all (rev-vdW-DF2 was 4.0 decades off, too high in 8, and misses). About half of those references are our estimates from the dose that saturates a face, whereas the calculation is for its best site. The 12 chances that H₂ or CH₄ reacts at a collision with a metal were 1.6 decades off, too high in 12, which passes (rev-vdW-DF2 was 1.0 decades off, too high in 10, and passes). The 43 full layers' densities were 27% off, which misses. On metals the outcome was right for 42 of 43 molecules that react on heating, and 18 of 27 that leave whole, which misses. Another 5 of its slowest cases hadn't ended. No rate was checked for a precursor of Mo, Ru or Hf, on a native oxide, or for any precursor on a layer. The SiO₂ slab isn't in its lowest form. The values here count from the slab as it was prepared, unless they say otherwise.", "definitions": "Energies are electronic ones, in eV, with no zero-point term. A binding energy, a top and a reaction energy count from the surface and the molecule apart, and are negative where they lie lower. A reaction's top is its highest saddle, or what stands in for one, and its products may lie higher still. Its barrier is that top above the whole molecule's bound state, as it's given. No barrier was searched between that state and the gas or a path's start, so the desorption barrier is taken as the binding's size. A reaction's values are those of the site where its path was followed, and its product may lie lower at another. A table of the fastest reaction's rates takes each method's own fastest at each temperature. But on a layer each reaction's way in from the gas was followed too, and gives the top where it's the harder step. A layer's loss counts from the intact layer, with any co-reactant apart. It's that of one of the better-held molecules, so a weaker one may go sooner, and the last ones later. A method that has no value for it is given r²SCAN+rVV10's in the fates. Those and the uptakes are a freshly dosed layer's, before any co-reactant. A star marks what is bound to the surface, and ·H a molecule or ligand that has taken up a hydrogen.", "rates": {"about": "Rates are by transition-state theory, from each named method's energies on r²SCAN+rVV10's structures, with a value for each temperature. The spread is the range of the methods' logarithms. rev-vdW-DF2 and optB88-vdW are close kin, so their agreement shows little. Gases are ideal, with their translation, rigid rotation, symmetry number and spin. Calculated vibrations are r²SCAN+rVV10's harmonic ones, of the whole molecule and of the surface's light atoms that it engages. A small imaginary one counts as real, and any under 50 cm⁻¹ is raised to that. Estimated vibrations come from a rule of ours, which turns a gas's rigid motions into soft vibrations and is fitted to calculated ones, so their prefactors are only typical ones. On 919 calculated states, most of them outside that fit, it misses the free energy's thermal part by 12% on average (about 13-fold in a rate at 280 °C), and by far more with bulky ligands, so it's shifted to match a like calculated state where there is one. For a bulky precursor that is bonded or reacting on an insulator's layer, that shift instead comes from fits of ours to how tightly its structure is held, made on about 4,000 calculated states. With each face left out in turn, they miss those states' thermal part by 5% on average (about threefold in a rate at 250 °C). They're less sure in the most crowded states, and at a top that is no saddle. On a conductor's layer the same fits are used, and are less sure, since they were made on insulators. They're corrected there by half of their mean miss on the clean face, for that precursor or else for others. Every site is taken to cover 0.2 nm², to match the calculated one, to ignore its neighbours and to trap each molecule that strikes it while it's empty. Desorption follows from that by detailed balance. “At once” marks a constant over kT/h, about 10¹³ s⁻¹, where this theory fails and no spread is given. A reaction's rate is how fast an unreacted site is converted for good, if that were its only reaction. A product can fall back until its by-product leaves, or until a further step uses it up, which is assumed to take a second. Only the time that a site spends unreacted is counted, so a rate can exceed that step's. A layer's group that leaves as a molecule counts as lost only once it's in the gas. An H atom that splits off an arriving molecule on a metal is assumed not to return. The rate includes the wait for a molecule, so it can't exceed the collisions, and methods that all reach that limit may still differ on the barrier. Tunnelling, other conformers and a weakly bound molecule's free gliding are left out, so the spread isn't the whole error. These are single steps on an ideal face, and not rates of growth.", "celsius": [150, 250, 350], "pressures_Pa": {"precursor": 10, "inhibitor": 100, "co-reactant": 100}}, "surfaces": {"W(110)": {"is": "bare W(110)", "work_function_eV": {"r²SCAN+rVV10": 4.99}}, "SiO₂": {"is": "amorphous SiO₂ with 4.1 OH per nm²", "note": "This is one patch of 1.5 nm² of one glass, whose sites differ from each other and from other patches'. It has strained small rings, and hollows about 5 Å deep.", "slab's_band_edges_from_the_vacuum_eV": {"r²SCAN+rVV10": {"highest_filled": -8.15, "lowest_empty": -1.93}, "HSE06-D3(BJ)": {"highest_filled": -9.09, "lowest_empty": -1.75}}}}, "precursor_on_the_clean_surfaces": {"W(110)": {"cell": "1.48 nm², 84 atoms before the gas, 3×3 k-points and 540 eV", "whole_molecule": {"held_by": "4 bonds between its Hf and the face's W and 3 bonds between its O and the face's W", "shortest_distances_Å": {"its Hf to the face's W": 2.79, "its O to the face's W": 2.07}, "its_most_stretched_bond": "Hf–O, by 13%", "bader_charge_of_the_bound_molecule_e": -0.53, "binding_energy_eV": {"r²SCAN+rVV10": -4.01, "rev-vdW-DF2": -3.39, "optB88-vdW": -3.57, "spread": "0.62 eV (15%)"}, "vibrations": "calculated", "desorption": {"log10_prefactor_per_second_at_250_C": 23.0, "log10_rate_constant_per_second": {"r²SCAN+rVV10": [-24.8, -15.6, -9.5], "rev-vdW-DF2": [-17.4, -9.7, -4.5], "optB88-vdW": [-19.6, -11.4, -5.9], "spread": [7.4, 5.9, 5.0]}}}, "fastest_reaction_by_r²SCAN+rVV10_at_250_C": {"equation": "Hf(OiPr)₄ → C₁₂H₂₇HfO₄* + H*, by C–H scission", "sort": "scission of one of its C–H bonds", "lengths_at_its_top_Å": {"C–H, parting": 1.47}, "bader_charge_of_the_gas's_atoms_at_its_end_e": -1.52, "reaction_energy_eV": {"r²SCAN+rVV10": -4.68, "rev-vdW-DF2": -3.93, "optB88-vdW": -4.0, "spread": "0.75 eV (16%)"}, "vibrations": "calculated and estimated", "log10_prefactor_per_second_at_250_C": 12.7}, "other_reactions": [{"equation": "Hf(OiPr)₄ → Hf(OiPr)₃* + OiPr*", "doubts": ["Some of these results are doubtful; see the notes after them."], "r²SCAN+rVV10": {"reaction_energy_eV": -3.89}, "notes_on_the_results": {"doubts": ["At 250 °C its product mostly falls back.", "A path with a saddle 0.23 eV lower was passed over, for its poorer product or its other stages.", "Its reaction energy is that of a lower form of the product, to which no way was calculated."]}}]}, "SiO₂": {"whole_molecule": {"held_by": "1 bond between its Hf and the face's O and 2 hydrogen bonds between its O and the face's H", "shortest_distances_Å": {"its Hf to the face's O": 2.4, "its O to the face's H": 1.46}, "its_most_stretched_bond": "Hf–O, by 5%", "bader_charge_of_the_bound_molecule_e": 0.12, "binding_energy_eV": {"r²SCAN+rVV10": -1.68, "rev-vdW-DF2": -1.48, "optB88-vdW": -1.9, "HSE06-D3(BJ)": -1.7, "ωB97M-V": -1.64, "spread": "0.42 eV (25%)"}, "vibrations": "calculated", "desorption": {"log10_prefactor_per_second_at_250_C": 21.3, "log10_rate_constant_per_second": {"r²SCAN+rVV10": [1.7, 5.5, 8.0], "rev-vdW-DF2": [4.1, 7.4, 9.6], "optB88-vdW": [-0.9, 3.3, 6.2], "HSE06-D3(BJ)": [1.5, 5.3, 7.8], "ωB97M-V": [2.2, 5.8, 8.3], "spread": [5.0, 4.1, 3.4]}}}, "fastest_reaction_by_r²SCAN+rVV10_at_250_C": {"equation": "O–H* + Hf(OiPr)₄ → O–Hf(OiPr)₃* + iPrOH", "doubts": ["Some of these results are doubtful; see the notes after them."], "sort": "exchange of its OiPr with the face's O–H", "lengths_at_its_top_Å": {"O–H, parting": 1.12, "H–O, forming": 1.31, "Hf–O, forming": 2.34}, "reaction_energy_with_the_by_product_in_the_gas_eV": {"r²SCAN+rVV10": -1.2, "rev-vdW-DF2": -1.12, "optB88-vdW": -1.41, "HSE06-D3(BJ)": -1.34, "ωB97M-V": -1.22, "spread": "0.29 eV (24%)"}, "desorption_barrier_of_the_by_product_eV": {"r²SCAN+rVV10": 0.94, "rev-vdW-DF2": 0.81, "optB88-vdW": 1.0, "HSE06-D3(BJ)": 0.83, "ωB97M-V": 0.94, "spread": "0.19 eV (20%)"}, "vibrations": "calculated", "log10_prefactor_per_second_at_250_C": 12.2, "notes_on_the_results": {"doubts": ["Another proposed path, which might be lower, came to nothing in DFT."]}}}}, "inhibitor_on_the_clean_surfaces": {"W(110)": {"cell": "1.13 nm², 64 atoms before the gas, 3×3 k-points and 540 eV", "whole_molecule": {"held_by": "2 bonds between its O and the face's W and 6 bonds between its C and the face's W", "shortest_distances_Å": {"its O to the face's W": 2.01, "its C to the face's W": 2.2}, "its_most_stretched_bond": "C–O, by 11%", "bader_charge_of_the_bound_molecule_e": -1.36, "binding_energy_eV": {"r²SCAN+rVV10": -3.12, "rev-vdW-DF2": -2.61, "optB88-vdW": -2.42, "spread": "0.70 eV (22%)"}, "vibrations": "calculated", "desorption": {"log10_prefactor_per_second_at_250_C": 20.7, "log10_rate_constant_per_second": {"r²SCAN+rVV10": [-16.9, -9.7, -4.8], "rev-vdW-DF2": [-10.7, -4.7, -0.6], "optB88-vdW": [-8.5, -2.9, 0.9], "spread": [8.4, 6.8, 5.7]}}}, "fastest_reaction_by_r²SCAN+rVV10_at_250_C": {"equation": "Hacac → C₅H₇O₂* + H*, by C–H scission", "doubts": ["Some of these results are doubtful; see the notes after them."], "sort": "scission of one of its C–H bonds", "lengths_at_its_top_Å": {"C–H, parting": 1.46}, "bader_charge_of_the_gas's_atoms_at_its_end_e": -1.91, "vibrations": "calculated", "log10_prefactor_per_second_at_250_C": 13.2, "notes_on_the_results": {"doubts": ["Its reaction energy is that of a lower form of the product, to which no way was calculated."]}}, "other_reactions": [{"equation": "Hacac → acac* + H*, by O–H scission"}]}, "SiO₂": {"whole_molecule": {"held_by": "1 hydrogen bond between its O and the face's H", "shortest_distances_Å": {"its O to the face's H": 1.67}, "bader_charge_of_the_bound_molecule_e": 0.05, "binding_energy_eV": {"r²SCAN+rVV10": -1.15, "rev-vdW-DF2": -1.07, "HSE06-D3(BJ)": -1.18, "ωB97M-V": -1.15}, "vibrations": "calculated", "desorption": {"log10_prefactor_per_second_at_250_C": 18.1, "log10_rate_constant_per_second": {"r²SCAN+rVV10": [5.5, 7.9, 9.5], "rev-vdW-DF2": [6.5, 8.7, 10.2], "optB88-vdW": [3.5, 6.3, 8.2], "HSE06-D3(BJ)": [5.1, 7.6, 9.3], "ωB97M-V": [5.5, 7.9, 9.6], "spread": [3.0, 2.4, 2.0]}}}, "fastest_reaction_by_r²SCAN+rVV10_at_250_C": {"equation": "OH* + Hacac → acac* + H₂O", "doubts": ["Some of these results are doubtful; see the notes after them."], "sort": "condensation of its O–H with the face's O–H group", "lengths_at_its_top_Å": {"O–H, parting": 1.37, "Si–O, parting": 1.82, "H–O, forming": 1.07, "Si–O, forming": 1.77}, "desorption_barrier_of_the_by_product_eV": {"r²SCAN+rVV10": 0.53, "optB88-vdW": 0.45, "HSE06-D3(BJ)": 0.33, "ωB97M-V": 0.49}, "vibrations": "calculated", "log10_prefactor_per_second_at_250_C": 11.8, "notes_on_the_results": {"doubts": ["A stretch of its way has no located saddle, and a higher one may lie there."]}}, "other_reactions": [{"equation": "Hacac → acac* + H*, by O–H scission, opening one of the face's Si–O bonds", "notes_on_the_results": {"doubts": ["At 250 °C its product mostly falls back."]}}]}}, "inhibitor_layers": {"W(110)": {"form": "a layer of C₅H₇O₂ from Hacac, held by C–W and O–W bonds (Hacac → C₅H₇O₂* + ½ H₂)", "molecules_in_the_cell": 4, "molecules_per_nm2": 2.7, "height_Å": 4.1, "bonds_to_the_face": {"C–W": {"for_each_molecule": 4.0, "mean_Å": 2.34}, "O–W": {"for_each_molecule": 4.5, "mean_Å": 2.16}}, "share_of_the_face_hidden_from_above": 0.91, "widest_opening_from_above_Å": 1.3, "widest_opening_with_one_missing_Å": 5.1, "energy_of_adding_the_first_eV": {"r²SCAN+rVV10": -3.42, "rev-vdW-DF2": -3.03, "optB88-vdW": -3.04, "spread": "0.39 eV (11%)"}, "loss_by_H₂O": {"equation": "C₅H₇O₂* + H₂O → Hacac + OH*", "doubts": ["Some of these results are doubtful; see the notes after them."], "note": "In r²SCAN+rVV10 its top is crossed far faster than this, and the rate is set by the escape of what leaves.", "reaction_energy_with_the_by_product_adsorbed_eV": {"r²SCAN+rVV10": 0.06, "rev-vdW-DF2": 0.15, "optB88-vdW": 0.13, "spread": "0.09 eV"}, "reaction_energy_with_the_by_product_in_the_gas_eV": {"r²SCAN+rVV10": 2.45, "rev-vdW-DF2": 2.14, "optB88-vdW": 2.11, "spread": "0.34 eV (14%)"}, "the_same_with_the_product_settled_to_a_lower_form_which_the_rates_do_not_use_eV": {"r²SCAN+rVV10": 1.88, "rev-vdW-DF2": 1.63, "optB88-vdW": 1.62, "spread": "0.26 eV (14%)"}, "vibrations": "calculated", "notes_on_the_results": {"doubts": ["The layer is crowded, in that its weakest molecule gains 0.5 eV less than a lone one in r²SCAN+rVV10. Any one molecule's loss can relieve that, so a fast loss may only thin the layer."]}}}, "SiO₂": {"doubts": ["Some of these results are doubtful; see the notes after them."], "molecules_in_the_cell": 1, "molecules_per_nm2": 0.7, "height_Å": 4.3, "bonds_to_the_face": {"O–Si": {"for_each_molecule": 2.0, "mean_Å": 1.82}}, "hydrogen_bonds": {"the face's O–H to its O": {"for_each_molecule": 1.0, "mean_Å": 1.97}}, "share_of_the_face_hidden_from_above": 0.24, "widest_opening_from_above_Å": 8.0, "face's_protons_left_in_the_cell": {"O–H": 7}, "energy_of_adding_the_first_eV": {"r²SCAN+rVV10": -1.19, "rev-vdW-DF2": -1.0, "optB88-vdW": -1.19, "HSE06-D3(BJ)": -1.16, "ωB97M-V": -1.25, "spread": "0.25 eV (21%)"}, "notes_on_the_results": {"doubts": ["By r²SCAN+rVV10 this form wouldn't be taken up in 100 s at 100 Pa and then stay for a second, between 100 and 300 °C, so the layer may not form.", "The layer that we call full hides 24% of the face, not counting the face's own groups, and has an opening 8.0 Å wide. One more molecule can be added, and only our criterion on its energy stops the layer there."]}}}, "precursor_on_a_full_layer": {"W(110)": {"cell": "1.48 nm², with 140 atoms in the slab and its layer, 2×2 k-points and a cutoff of 540 eV", "not_searched": ["The products of an attack at the O that anchors the inhibitor, with a ligand going to the face's W didn't keep their bonds as DFT relaxed them."], "whole_molecule": {"held_by": "no bond or hydrogen bond, going by distances", "shortest_distances_Å": {"its H to an inhibitor's H": 2.21}, "height_of_its_Hf_above_the_undisturbed_layer's_highest_heavy_atom_Å": 3.3, "bader_charge_of_the_bound_molecule_e": 0.0, "binding_energy_eV": {"r²SCAN+rVV10": -0.92, "rev-vdW-DF2": -0.75, "optB88-vdW": -1.15, "spread": "0.40 eV (43%)"}, "vibrations": "estimated", "desorption": {"log10_prefactor_per_second_at_250_C": 19.9, "log10_rate_constant_per_second": {"r²SCAN+rVV10": [10.2, 12.1, "at once"], "rev-vdW-DF2": [12.2, "at once", "at once"], "optB88-vdW": [7.5, 9.9, 11.5], "spread": [4.7, null, null]}}}, "fastest_reaction_by_r²SCAN+rVV10_at_250_C": {"equation": "Hf(OiPr)₄ → C₁₂H₂₇HfO₄* + H*, by C–H scission", "doubts": ["Some of these results are doubtful; see the notes after them."], "sort": "scission of one of its C–H bonds", "lengths_at_its_top_Å": {"C–H, parting": 1.61}, "reaction_energy_eV": {"r²SCAN+rVV10": 0.47, "rev-vdW-DF2": 0.84, "optB88-vdW": 0.59, "spread": "0.37 eV (79%)"}, "vibrations": "estimated", "log10_prefactor_per_second_at_250_C": 10.2, "notes_on_the_results": {"doubts": ["By r²SCAN+rVV10 at 250 °C its H could return within a second, so its rate holds only if that H is carried off."]}}, "other_reactions": [{"equation": "Hf(OiPr)₄ → Hf(OiPr)₃* + OiPr*", "doubts": ["Some of these results are doubtful; see the notes after them."], "r²SCAN+rVV10": {"reaction_energy_eV": 1.03}, "notes_on_the_results": {"doubts": ["At 250 °C its product mostly falls back.", "Its saddle wasn't followed down to the reactants and the products."]}}]}, "SiO₂": "It wasn't calculated, since this layer isn't shown to stay at any of these temperatures, by any of the methods."}, "precursor_on_a_layer_with_one_molecule_missing": {"W(110)": {"cell": "1.48 nm², with 126 atoms in the slab and its layer, 2×2 k-points and a cutoff of 540 eV", "not_searched": ["No further reaction was searched, since in the learned potential the precursor reacts freely with the face itself."], "whole_molecule": {"held_by": "bonding of its Hf to an inhibitor's O and bonding of its O to the face's W", "shortest_distances_Å": {"its O to the face's W": 2.12, "its Hf to an inhibitor's O": 2.14}, "height_of_its_Hf_above_the_undisturbed_layer's_highest_heavy_atom_Å": 0.4, "bader_charge_of_the_bound_molecule_e": 0.01, "binding_energy_eV": {"r²SCAN+rVV10": -1.38, "rev-vdW-DF2": -0.94, "optB88-vdW": -1.42, "spread": "0.48 eV (35%)"}, "vibrations": "estimated", "desorption": {"log10_prefactor_per_second_at_250_C": 23.9, "log10_rate_constant_per_second": {"r²SCAN+rVV10": [8.3, 11.3, "at once"], "rev-vdW-DF2": ["at once", "at once", "at once"], "optB88-vdW": [7.8, 10.9, 13.0]}}}}, "SiO₂": "It wasn't calculated, since this layer isn't shown to stay at any of these temperatures, by any of the methods."}, "comparison": {"about": "These are calculated steps on ideal slabs, and no forecast of whether or where a film grows, even where the methods agree. A rule that we built on such steps called 22 of 50 published cases of selective deposition rightly (44%), where always saying “no selectivity” gets 25. What follows comes from the same states as the rates above. The precursor's uptake is how often an empty site gains it for at least a second. Where the bound molecule stays that long, every collision is assumed to count, less any that a calculated saddle before that state turns back. Otherwise it's the collisions times the chance of its likeliest reaction that leaves its central atom there. It has a range where a product can fall back or carry that atom off, or where the whole molecule, if it ignored its neighbours, would fill most sites but leaves within a second, as the further step that uses that state up takes a second or no time. Where r²SCAN+rVV10 has a by-product leave within that second, its calculated exit is the further step, and gives no range. By our own criterion the inhibitor stays where a lone molecule takes the layer's form within 100 s at 100 Pa, and then can't return to the gas within a second. A form that loses an H to a metal, or an acidic one to a bare metallic nitride's N or a metal's adsorbed O (whose hop to the metal is assumed), stays instead unless it's over 0.2 eV uphill in free energy, with that H adsorbed or gone as H₂ at 0.1 Pa, and always where we lack the H's energy. The layer is then taken to be complete, unless heat removes one of its molecules, or takes one over the top of a scission on a metal (other than a β hydrogen's), within a second, which may only thin it, and the precursor then has no rate. Nor has it where a form that wouldn't last crosses such a top, or loses one of two fragments other than H, sooner than it returns to the gas. Otherwise, where no form stays the surface is taken to be clean, though a few molecules may still break there, and where only another form does, whose layer wasn't calculated, the precursor has no rate. A layer is full by our own cut-off on what a further molecule gains, and a missing molecule's site is as it was before the inhibitor came. Further bonds, cross-links and reactions of a molecule's leftover ligands are left out, and only a few sorts of loss were searched. A form that has given off a by-product is assumed not to return, though on a hydroxylated oxide it might, by taking a neighbouring OH's proton.", "the_inhibitor's_fate": {"W(110)": {"note": "These leave out its decomposition, which has no calculated rate.", "r²SCAN+rVV10": ["stays unless it decomposes", "stays unless it decomposes", "stays unless it decomposes"], "rev-vdW-DF2": ["stays unless it decomposes", "stays unless it decomposes", "stays unless it decomposes"], "optB88-vdW": ["stays unless it decomposes", "stays unless it decomposes", "stays unless it decomposes"]}, "SiO₂": {"r²SCAN+rVV10": ["reacts too slowly to stay", "doesn't stay", "doesn't stay"], "rev-vdW-DF2": ["reacts too slowly to stay", "doesn't stay", "doesn't stay"], "optB88-vdW": ["reacts too slowly to stay", "doesn't stay", "doesn't stay"], "HSE06-D3(BJ)": ["reacts too slowly to stay", "doesn't stay", "doesn't stay"], "ωB97M-V": ["reacts too slowly to stay", "reacts too slowly to stay", "doesn't stay"]}}, "log10_of_the_precursor's_uptake_on_W(110)_over_that_on_SiO₂": {"without the inhibitor": {"r²SCAN+rVV10": [0.0, 0.0, 0.0], "rev-vdW-DF2": [0.0, 0.0, 0.2], "optB88-vdW": [0.0, 0.0, 0.0], "spread": [0.0, 0.0, 0.2]}}, "at_250_C": {"the inhibitor": "By r²SCAN+rVV10, on W(110) the inhibitor stays unless it decomposes, and on SiO₂ it doesn't stay. On W(110) the layer's form comes from scission of its O–H bond, but a lone molecule mostly reacts by scission of one of its C–H bonds, from which no way to that form was calculated. On W(110) no rate is given for the layer's loss by heat. On SiO₂ the inhibitor would react in about 10^3.6 s, so a longer dose or a slightly lower barrier would leave some of it.", "without the inhibitor": "By r²SCAN+rVV10, on W(110) the precursor binds by 4.0 eV and stays, and is assumed to be taken up at every collision, which is an upper limit, as any barrier on its way in is left out. On SiO₂ the precursor is taken up by reacting (O–H* + Hf(OiPr)₄ → O–Hf(OiPr)₃* + iPrOH), at about 10^4 s⁻¹. Its calculated uptake is within tenfold on the two by all 3 methods. It's over 1 s⁻¹ on both by all 3 methods."}}, "run_times": {"about": "Measured hours of all the calculations that this pair draws on, most of which other records share. A card is a GPU.", "programs": ["dft", "dft", "PET-MAD-S 1.6.0", "dft-python", "simple-dftd3 1.7"], "r²SCAN+rVV10": {"core_hours": 2093.7}, "rev-vdW-DF2": {"core_hours": 150.44}, "optB88-vdW": {"core_hours": 147.98}, "HSE06-D3(BJ)": {"core_hours": 0.23, "card_hours": 0.08}, "ωB97M-V": {"core_hours": 0.63, "card_hours": 0.18}, "searches, and other runs": {"core_hours": 553.15, "card_hours": 0.28}}}